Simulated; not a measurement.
{"formula": "Tb3Cu3Sb4", "space_group": "I-43d", "property": "point defect", "of": {"defect": "interstitial Cu"}, "method": {"name": "HSE06 supercell at one k-point, with the atoms held where r²SCAN left them after a search in PBEsol, and corrected for its size", "program": "VASP 6.6.1, with our DFT code for the band gap and the permittivities, and pydefect 0.10.1 for the correction"}, "notes": ["Where Cu has a partly filled d or f shell, its levels are less sure, since its structures and spins come from semilocal functionals, and a hybrid too can misplace such a shell.", "Only its likeliest places were calculated, so a lower one may have been missed. Only the nearest neighbours are listed, so longer bonds may be left out.", "A shallow level's depth isn't the hybrid's own, since the model takes its mass and permittivity from the study in r²SCAN.", "The remaining notes are on the crystal's structure and ground state.", "Tb is calculated as trivalent, with its 4f electrons held in the core, so their moment and levels are left out. Its PAW file is pslibrary's, regenerated with an added f projector that was set by agreement with VASP.", "With spin–orbit coupling a gap in r²SCAN is usually too narrow, so it needn't be nearer the real one than the gap without.", "The ground state's values with spin–orbit coupling are our DFT code's without it, plus the changes that VASP finds in r²SCAN, since our DFT code can't add it with our PAW files that hold 4f electrons in the core."], "caution": "Some of these results are doubtful; see the notes after them.", "structure": {"cell": {"a": 9.564}, "sites": [["Tb", "12a", 0.375, 0, 0.25], ["Cu", "12b", 0.875, 0, 0.25], ["Sb", "16c", 0.0787, 0.0787, 0.0787]], "relaxed_in": "r²SCAN", "starting_structure": "a calculated one from the Materials Project"}, "values": {"host_band_gap_eV": 0.58, "stable_charges": [1, 0], "transition_levels": [{"charges": "+1/0", "above_valence_band_eV": 0.58, "below_conduction_band_eV": 0.0, "kind": "shallow donor"}]}, "ground_state": {"method": "r²SCAN", "program": "our DFT code", "energy_above_hull_meV_per_atom": 0, "magnetic_order_without_4f_moments": "none"}, "notes_on_the_results": {"notes": ["Charges from +3 to −1 were calculated, in a supercell of 60 atoms whose images lie 9.6 Å apart. There, at one mean-value k-point, away from Γ, VASP relaxed nine defect structures with PBEsol, and then, with r²SCAN, the best at each charge that the defect held. A relaxation stops, often at its first step in the second functional, once it is predicted to gain under 4 meV more in the first or 8 meV in the second, and that gain is counted. One that runs out of steps may have up to 50 meV left. The size correction (after Kumagai and Oba) uses a static permittivity of 27, from our DFT code's perturbation theory with r²SCAN. That functional gives this crystal a direct gap of only 0.46 eV, so the permittivity is a rough one, from a coarse k-mesh that avoids the points of high symmetry.", "VASP then ran HSE06 on two of the defect's structures and on the perfect cell, with the atoms held. Those are the states that were stable in r²SCAN or might become so, with any other spin that lay lowest in PBEsol but that neither of the two could hold, and the hybrid hasn't tested any other charge. The valence-band top is the perfect cell's highest level, moved by r²SCAN's step from its k-point to the true top, and the gap of 0.6 eV is HSE06's by our DFT code. These values leave out spin–orbit coupling, which narrows the ground state's gap by 0.10 eV. The 4f electrons of Tb are held in the core, so any band edge, level or trapping that they would bring is left out.", "As the Fermi level rises through the gap, the defect's charge goes from +1 to 0. (+1/0) is shallow: no deeper state of its electron was found, and a hydrogen-like model with a calculated band mass of 0.27 free-electron masses binds it by under 0.01 eV. No negative state was found to be stable in the gap.", "Counting from the valence-band top, the study from r²SCAN's energies, in the same gap, has (+1/0) shallow, under 0.01 eV from the conduction-band bottom by a hydrogen-like model.", "At a charge of +1, it has 2 Sb at 2.36 to 2.43 Å, 3 Tb at 2.77 to 2.80 Å and 3 Cu at 2.77 to 2.83 Å.", "The remaining notes are on the crystal's structure and ground state.", "The ground state's band edges weren't searched for again with spin–orbit coupling, so its gap with that may be too wide.", "Without spin–orbit coupling, a narrow gap in r²SCAN of a compound of Sb, Te, Hg or Tl can be too wide as well as too narrow."], "on_the_method": {"known_error": "This sort of defect wasn't checked systematically, but donors' levels deeper than 0.1 eV were 0.3 eV from measured ones on average, and anion vacancies' 0.5 eV."}}, "run_times": {"this_property": ["Our DFT code, r²SCAN single point (20 atoms, 3×3×3 k-mesh): 27 s on 4 vCPUs (Intel Xeon).", "Our DFT code, HSE06 single point with band energies (20 atoms, 32 k-points, bands at 1 k-point): 5.8 min on 16 vCPUs (Intel Xeon).", "Our DFT code, r²SCAN single point with band energies (20 atoms, 4×4×4 k-mesh, bands at 4 k-points): 62 s on 4 vCPUs (Intel Xeon).", "Our DFT code, r²SCAN DFPT permittivity and Born charges with their ground state (20 atoms, 3×3×3 k-mesh): 4.4 min on 16 vCPUs (AMD EPYC).", "Our DFT code, r²SCAN DFPT Γ-point phonons with their ground state (20 atoms, 3×3×3 k-mesh): 13 min on 16 vCPUs (AMD EPYC).", "pydefect, finite-size charge corrections, 10 runs: 2 to 3 s each on 4 vCPUs, summing to 22 s.", "Its runs, timed or not, include those on the perfect crystal, and the semilocal search for the defect's structures."]}}